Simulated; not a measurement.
{"formula": "SiO2", "space_group": "P2_1/c", "property": "surface energy and band edges", "of": {"face": "(1 0 0)", "termination": "O, with Si at 0.47 Å beneath it as cut"}, "method": {"name": "r²SCAN on a slab, with HSE06 for the band edges that are marked so", "program": "dft", "known_error": "In our tests on ten faces, ionisation energies were on average 0.4 eV off in HSE06 and 0.8 in r²SCAN, and up to 1.1 and 1.7 too low (MgO), and seven faces' affinities 0.3 and 0.4 eV off on average, and up to 0.9 and 1.2; the surface energy is untested."}, "notes": ["The cut parts groups that share a corner in the crystal, and leaves the bridging O on only one of them. Such a face may bond again in a way that wasn't found, and lie much lower.", "The band edges are the crystal's own, and leave out the face's states in the gap.", "The cut breaks 8.3 Si–O (1.61 Å) bonds per nm², for the two new faces together.", "The slab is bare and stoichiometric. A learned potential (PET-OMat) chose its cut and starting positions, from which r²SCAN relaxed it, with its middle held. A reconstruction may have been missed.", "The remaining notes are on the crystal's structure and ground state.", "The gap in r²SCAN is typically 20 to 30% too narrow, by our tests."], "caution": "Some of these results are doubtful; see the notes after them.", "values": {"surface_energy_J_per_m2": 2.25, "ionisation_energy_eV": 9.77, "electron_affinity_eV": 3.44, "ionisation_energy_hse06_eV": 10.68, "electron_affinity_hse06_eV": 3.18, "gap_at_face_eV": 4.49, "filled_surface_states_above_valence_top_eV": 1.55, "empty_surface_states_below_conduction_bottom_eV": 0.28, "tensile_surface_stress_averaged_over_directions_N_per_m": 0.2, "outer_atoms_move_out_from_slab_middle_A": {"O": -0.14}}, "measured": ["Measured on SiO2 (amorphous): electron affinity 0.9 eV (300 K, approximate).", "Measured on SiO2 (phase not stated): electron affinity 0.9 eV.", "Measured on SiO2 (amorphous): ionisation energy 9.4 eV.", "Measured on SiO2 (phase not stated): mean surface energy 0.287 J/m² (surface free energy in vacuo).", "Measured on SiO2 (amorphous): mean surface energy 0.27 J/m² (surface enthalpy)."], "structure": {"cell": {"a": 8.524, "b": 4.939, "c": 9.796, "beta": 124.09}, "sites": [["Si", "4e", 0.1241, 0.107, 0.2876], ["Si", "4e", 0.374, 0.2414, 0.6628], ["O", "4e", 0.057, 0.7041, 0.768], ["O", "4e", 0.1988, 0.1602, 0.1708], ["O", "4e", 0.2959, 0.164, 0.4754], ["O", "4e", 0.4723, 0.5197, 0.2796]], "relaxed_in": "r²SCAN", "starting_structure": "a calculated one from the Materials Project", "slab": {"atoms": 72, "thickness_A": 21.2, "surface_cell": {"a": 4.94, "b": 9.8, "gamma": 90.0}}}, "ground_state": {"method": "r²SCAN", "program": "dft", "energy_above_hull_meV_per_atom": 8, "magnetic_order": "none"}, "notes_on_the_results": {"notes": ["The face's states suggest that broken Si–O bonds are left dangling, and a face that rebonds can have a far lower energy and other band edges.", "The gap is wider than any in our tests, so the band edges may be off by more than in those.", "Another cut of this face, which the learned potential puts about as low or lower, wasn't calculated to the end or failed a check.", "The remaining notes are on the crystal's structure and ground state.", "The crystal lies 8 meV per atom above another structure of this formula, a measured one (COD 9005017) in space group P3_221."]}, "run_times": {"this_property": ["The learned potential PET-OMat, first guess at the structure, which DFT may not use (24 atoms): 9 s on 4 vCPUs (Intel Xeon).", "The learned potential PET-OMat, screening and relaxations of candidate slabs, 3 runs (at most 128 atoms): from 2.9 min (1 face) to 17 min (14 faces) on 16 vCPUs (AMD EPYC), summing to 27 min.", "r²SCAN relaxation in a fixed cell, 7 runs (8 k-points, cell with vacuum): from 32 s (72 atoms, 6 steps) to 90 s (48 atoms, 25 steps) on 16 vCPUs (AMD EPYC), summing to 6.1 min.", "r²SCAN single point, 8 runs (cell with vacuum): from 11 s (48 atoms, 6 k-points) to 24 s (72 atoms, 15 k-points) on 16 vCPUs (AMD EPYC), summing to 2.3 min.", "r²SCAN single point, 4 runs: from 13 s (24 atoms, 45 k-points) to 23 s (48 atoms, 6 k-points, cell with vacuum) on 4 vCPUs (AMD EPYC), summing to 75 s.", "r²SCAN single point with band energies, 2 runs (72 atoms, 15 k-points, cell with vacuum): 42 s (bands at 29 k-points) and 43 s (bands at 18 k-points) on 16 vCPUs (AMD EPYC).", "r²SCAN single point with band energies, 2 runs (24 atoms, bands at 1 k-point): 13 s (16 k-points) and 13 s (30 k-points) on 4 vCPUs (AMD EPYC).", "HSE06 single point, 3 runs: from 13 s (24 atoms, 16 k-points) to 55 s (48 atoms, 6 k-points, cell with vacuum) on 16 vCPUs (AMD EPYC), summing to 1.9 min.", "Together these used 10 vCPU-hours.", "These runs were for 5 cuts of its faces together."]}}